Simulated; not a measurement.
{"material": "amorphous La₀.₅Sm₀.₅O₁.₀₉N₀.₂₇ on Si", "family": "amorphous insulators on silicon, germanium and other cubic channels", "design": {"channel": "Si", "host": "La", "guest": "Sm", "share": 0.5, "nitrogen": 0.2}, "what": "one cell of amorphous La₀.₅Sm₀.₅O₁.₀₉N₀.₂₇", "formula": "La19Sm19N10O42", "method": "Quenched from the melt with the learned potential PET-MAD, which also gave the vibrations, and relaxed with its cell in r²SCAN (our DFT code). The gap with vibrations is from one snapshot, so its difference from the gap at rest is noisy. A gap is at Γ. It passes over one filled level for every 20 anions, and up to as many empty ones that are spread over fewer than ten atoms. The optical permittivity is from r²SCAN in VASP.", "check_against_measurements": {"summary": "This method failed its check, against internal photoemission from one group on 12 channels and photoemission from seven groups on silicon. Between channels, a change in the insulator's conduction edge over the channel's valence edge was 0.68 eV off (root mean square), where 0.5 was allowed and predicting no change gives 0.70. A change of insulator was 0.69 eV off for electrons, against 0.64, and 0.87 for holes, against 0.92. Without silica, both were about twice as far off as predicting no change. Against internal photoemission, the conduction edges of insulators other than silica lay 0.5 eV too low on silicon, on average, and 0.5 eV too high on germanium. Barriers for holes were 0.7 eV too high on average, and Al₂O₃'s and HfO₂'s on silicon 0.9 to 2.3 eV too high. Nine of the alloy channels weren't compared, SiGe among them. The channel's gap, which the barrier for electrons subtracts, is unchecked, as are the density, the permittivity and the bonds.", "properties": {}}, "known_limit": "Where our DFT code holds a lanthanide's 4f shell in the core, it uses pslibrary's PAW files with an added f projector. That projector was set by agreement with VASP, so a repeat in VASP isn't wholly independent.", "caveats": ["The learned potential treated Sm as Y. DFT has Sm with its 4f shell in the core, so the edges leave out any 4f levels.", "By our own rule, a cell is partly crystallised if its cations' strongest Bragg peak is over half a perfect crystal's. Glassy ones have 0.15 to 0.4 of it, and some lie between.", "The hybrid's gaps of these glasses can miss those of real films by about 2 eV either way. Silica's is 9.9 eV against a measured 8.9 (Afanas'ev and Stesmans, 2000)."], "quench_ps": 14.4, "partly_crystallised": false, "density_g_cm3": 6.418, "optical_permittivity_zz": 4.724, "gap_ev": {"r2scan": 2.466, "hse06": 3.185, "dielectric_dependent_pbe0": 3.629, "dielectric_dependent_pbe0_with_vibrations": 3.38}, "cations": {"La": {"anions_around": 5.632, "median_bond_angstrom": 2.452}, "Sm": {"anions_around": 5.526, "median_bond_angstrom": 2.333}}, "largest_force_left_ev_angstrom": 0.04, "structure_from_learned_potential": {"lattice_angstrom": [[11.589, 0.0, 0.0], [0.0, 11.589, 0.0], [0.0, 0.0, 11.589]], "sites_fractional": [["O", 0.6759, 0.3609, 0.77], ["La", 0.9457, 0.2161, 0.4344], ["Sm", 0.3932, 0.1741, 0.6282], ["O", 0.4263, 0.7162, 0.1002], ["Sm", 0.1192, 0.1281, 0.1967], ["Sm", 0.0542, 0.5678, 0.3857], ["N", 0.4961, 0.0544, 0.5038], ["O", 0.8915, 0.8108, 0.8496], ["La", 0.0395, 0.658, 0.7868], ["Sm", 0.3435, 0.684, 0.309], ["La", 0.6957, 0.9891, 0.4697], ["Sm", 0.2706, 0.6743, 0.6006], ["N", 0.8344, 0.3264, 0.0087], ["N", 0.4141, 0.1482, 0.8183], ["Sm", 0.9669, 0.9568, 0.9532], ["La", 0.3297, 0.3787, 0.4162], ["O", 0.1405, 0.7973, 0.6673], ["La", 0.3246, 0.9856, 0.4079], ["N", 0.0492, 0.4979, 0.2126], ["O", 0.6593, 0.8008, 0.5493], ["O", 0.2404, 0.5787, 0.4396], ["O", 0.4425, 0.8828, 0.8664], ["La", 0.4314, 0.172, 0.1749], ["O", 0.9541, 0.0474, 0.1342], ["O", 0.6831, 0.5112, 0.5365], ["Sm", 0.7954, 0.1599, 0.0916], ["La", 0.9311, 0.8831, 0.2841], ["O", 0.4986, 0.3241, 0.2908], ["O", 0.3573, 0.8001, 0.4674], ["Sm", 0.0205, 0.387, 0.9473], ["O", 0.4786, 0.4896, 0.8702], ["La", 0.5124, 0.7003, 0.9159], ["La", 0.5346, 0.5048, 0.1738], ["O", 0.5405, 0.6753, 0.2951], ["La", 0.4898, 0.8818, 0.6413], ["O", 0.3464, 0.5067, 0.244], ["N", 0.9302, 0.4004, 0.7691], ["La", 0.8415, 0.2151, 0.7551], ["O", 0.1708, 0.5159, 0.995], ["O", 0.9987, 0.42, 0.495], ["O", 0.9175, 0.6922, 0.3577], ["N", 0.7301, 0.8749, 0.3086], ["Sm", 0.1107, 0.3576, 0.6602], ["Sm", 0.768, 0.4722, 0.8932], ["O", 0.2764, 0.006, 0.6132], ["O", 0.6615, 0.9424, 0.7309], ["N", 0.3684, 0.3092, 0.0323], ["O", 0.4235, 0.9465, 0.2276], ["O", 0.8095, 0.0681, 0.9183], ["Sm", 0.2202, 0.399, 0.1466], ["O", 0.1708, 0.3214, 0.835], ["Sm", 0.8003, 0.7238, 0.0006], ["La", 0.7157, 0.6725, 0.4011], ["O", 0.6915, 0.64, 0.8137], ["O", 0.7956, 0.271, 0.551], ["O", 0.9418, 0.7984, 0.0976], ["O", 0.8957, 0.015, 0.4805], ["O", 0.6995, 0.5613, 0.0552], ["O", 0.8942, 0.6521, 0.6388], ["La", 0.6458, 0.3321, 0.4248], ["Sm", 0.2894, 0.4656, 0.8657], ["O", 0.1567, 0.7803, 0.946], ["O", 0.6017, 0.1362, 0.0512], ["Sm", 0.2393, 0.1759, 0.9289], ["La", 0.2477, 0.9121, 0.7993], ["La", 0.8499, 0.4431, 0.1802], ["La", 0.2923, 0.8638, 0.0805], ["N", 0.1941, 0.5359, 0.7123], ["La", 0.0703, 0.0039, 0.5983], ["O", 0.2429, 0.2684, 0.5567], ["O", 0.4786, 0.3505, 0.5574], ["O", 0.1148, 0.0418, 0.3762], ["Sm", 0.5761, 0.8384, 0.1926], ["O", 0.9327, 0.5715, 0.9692], ["O", 0.6942, 0.4831, 0.2988], ["Sm", 0.7677, 0.7755, 0.7099], ["O", 0.191, 0.7582, 0.2175], ["N", 0.1053, 0.0365, 0.844], ["Sm", 0.6146, 0.9897, 0.909], ["N", 0.6444, 0.8347, 0.0113], ["La", 0.5453, 0.5047, 0.6771], ["O", 0.2525, 0.2512, 0.2744], ["La", 0.5297, 0.2799, 0.9093], ["O", 0.2571, 0.0631, 0.0922], ["O", 0.4376, 0.686, 0.6946], ["Sm", 0.8532, 0.4702, 0.607], ["O", 0.8155, 0.2525, 0.2778], ["O", 0.1064, 0.2624, 0.0645], ["Sm", 0.0763, 0.6565, 0.0905], ["O", 0.0052, 0.1864, 0.6308]]}, "structure_after_r2scan": {"lattice_angstrom": [[11.881, -0.052, -0.026], [-0.052, 11.469, 0.059], [-0.026, 0.059, 11.978]], "sites_fractional": [["O", 0.6819, 0.367, 0.7597], ["La", 0.9356, 0.2172, 0.4346], ["Sm", 0.403, 0.1755, 0.6313], ["O", 0.4279, 0.701, 0.0949], ["Sm", 0.1282, 0.1247, 0.201], ["Sm", 0.0521, 0.5632, 0.3818], ["N", 0.5034, 0.0582, 0.4958], ["O", 0.8913, 0.8163, 0.8477], ["La", 0.0307, 0.6637, 0.7872], ["Sm", 0.3441, 0.6959, 0.3076], ["La", 0.7009, 0.999, 0.4522], ["Sm", 0.2604, 0.6773, 0.5975], ["N", 0.8327, 0.3287, 0.0209], ["N", 0.434, 0.1559, 0.825], ["Sm", 0.9829, 0.9548, 0.9568], ["La", 0.3332, 0.3793, 0.4168], ["O", 0.1262, 0.8045, 0.6585], ["La", 0.3334, 0.9966, 0.4036], ["N", 0.0452, 0.4862, 0.2122], ["O", 0.6648, 0.8151, 0.5405], ["O", 0.2383, 0.5775, 0.4389], ["O", 0.4101, 0.881, 0.9033], ["La", 0.4373, 0.1792, 0.1781], ["O", 0.9604, 0.0439, 0.1398], ["O", 0.6817, 0.5164, 0.5344], ["Sm", 0.7953, 0.1501, 0.0897], ["La", 0.9278, 0.8839, 0.2819], ["O", 0.501, 0.3256, 0.2969], ["O", 0.3568, 0.8072, 0.4685], ["Sm", 0.0219, 0.3794, 0.951], ["O", 0.4804, 0.4881, 0.8612], ["La", 0.5126, 0.7001, 0.9165], ["La", 0.5341, 0.5088, 0.1796], ["O", 0.5434, 0.6776, 0.2967], ["La", 0.4901, 0.8752, 0.6178], ["O", 0.3515, 0.5083, 0.2534], ["N", 0.9324, 0.3831, 0.7723], ["La", 0.8416, 0.2022, 0.7499], ["O", 0.1696, 0.5163, 0.994], ["O", 0.9912, 0.4151, 0.4971], ["O", 0.9115, 0.6888, 0.3541], ["N", 0.7315, 0.8826, 0.3001], ["Sm", 0.1109, 0.3491, 0.6624], ["Sm", 0.7708, 0.4707, 0.8955], ["O", 0.289, 0.0047, 0.6133], ["O", 0.6306, 0.9286, 0.744], ["N", 0.3864, 0.3157, 0.0456], ["O", 0.4096, 0.9155, 0.2387], ["O", 0.833, 0.0788, 0.9127], ["Sm", 0.2278, 0.4053, 0.1471], ["O", 0.1823, 0.3224, 0.8355], ["Sm", 0.793, 0.7308, 0.9976], ["La", 0.7159, 0.6746, 0.3998], ["O", 0.686, 0.6456, 0.8139], ["O", 0.7883, 0.2573, 0.5448], ["O", 0.9343, 0.7984, 0.1002], ["O", 0.8996, 0.0083, 0.4647], ["O", 0.6932, 0.56, 0.0542], ["O", 0.8884, 0.6491, 0.6507], ["La", 0.6427, 0.3376, 0.4274], ["Sm", 0.2864, 0.4817, 0.8587], ["O", 0.1422, 0.7828, 0.9439], ["O", 0.5986, 0.1369, 0.0541], ["Sm", 0.255, 0.1742, 0.9349], ["La", 0.244, 0.9082, 0.7924], ["La", 0.8436, 0.4403, 0.1848], ["La", 0.2943, 0.8585, 0.0742], ["N", 0.179, 0.5416, 0.7131], ["La", 0.0808, 0.9991, 0.5716], ["O", 0.2492, 0.2666, 0.5578], ["O", 0.4797, 0.36, 0.5549], ["O", 0.1265, 0.032, 0.3822], ["Sm", 0.5753, 0.8398, 0.1887], ["O", 0.9318, 0.5734, 0.9605], ["O", 0.6944, 0.4874, 0.3006], ["Sm", 0.7636, 0.7855, 0.7114], ["O", 0.1875, 0.7539, 0.2107], ["N", 0.1308, 0.0354, 0.8627], ["Sm", 0.573, 0.9964, 0.9068], ["N", 0.6337, 0.8374, 0.0063], ["La", 0.5501, 0.5073, 0.6768], ["O", 0.262, 0.2496, 0.2777], ["La", 0.5374, 0.2933, 0.9167], ["O", 0.2706, 0.061, 0.1045], ["O", 0.4293, 0.6863, 0.6943], ["Sm", 0.8482, 0.4644, 0.6138], ["O", 0.812, 0.2515, 0.2821], ["O", 0.1228, 0.2579, 0.0635], ["Sm", 0.0696, 0.6577, 0.0888], ["O", 0.0014, 0.1718, 0.6284]]}, "run_times": ["r²SCAN and HSE06 on the channel's crystal in our DFT code (8 atoms): 26 s on 16 vCPUs (Intel Xeon).", "melt, quench and vibrations of the glass with PET-MAD, 6 runs (90 atoms): 851 to 1,238 s each on 4 vCPUs (AMD EPYC, Intel Xeon).", "r²SCAN relaxation of the glass in our DFT code, 6 runs (90 atoms): 146 to 1,116 s each on 16 vCPUs (AMD EPYC, Intel Xeon).", "levels of the glass in our DFT code, once with HSE06 and twice with dielectric-dependent PBE0, 6 runs (90 atoms): 323 to 559 s each on 16 vCPUs (AMD EPYC).", "melt and quench of the insulator on the channel with PET-MAD, 10 runs (207 atoms): 811 to 1,069 s each on 16 vCPUs (AMD EPYC, Intel Xeon).", "r²SCAN relaxation of the stack in our DFT code, 10 runs (207 atoms): 183 to 457 s each on 16 vCPUs (AMD EPYC, Intel Xeon)."]}